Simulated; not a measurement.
{"formula": "YZr2Fe9", "space_group": "R-3m", "property": "magnetic ground state among collinear orders", "method": {"name": "r²SCAN", "program": "dft", "known_error": "On metals of V to Ni other than oxides and halides in our tests, it told rightly whether a magnet has a net moment or is an antiferromagnet in 82 of 96, made strong magnets' net moments 14% too large on average, and gave moments to 13 of 22 that have no magnetic order. Its competing phases and elements may have used any of our builds. Put on one zero, their energies agreed within 0.13 meV per atom in nine of ten, but about one magnetic run in fifty ended in another state."}, "notes": ["The moments are spins alone, and a site's is that within a sphere whose radius is about 0.4 of its atom's shortest bond.", "A label such as Fe1 counts that element's sites, in the structure's order.", "Moments that are too large can reverse the polarisation's sign, as they do in iron.", "In our tests r²SCAN made most magnetic metals' net moments too large, a few by over half. A weak moment can be several times too large, and even a large one may not be real."], "caution": "Some of these results are doubtful; see the notes after them.", "structure": {"cell": {"a": 5.041, "c": 24.062}, "sites": [["Y", "3a", 0, 0, 0], ["Zr", "6c", 0, 0, 0.1428], ["Fe", "3b", 0, 0, 0.5], ["Fe", "6c", 0, 0, 0.3329], ["Fe", "18h", 0.166, 0.834, 0.2496]], "relaxed_in": "r²SCAN", "starting_structure": "a calculated one from the Alexandria database"}, "values": {"magnetic_order": "ferrimagnetic", "kind_of_order_is_decided_in_this_method": true, "net_moment_μB_per_formula_unit": 18.2, "magnetisation_T": 1.2, "site_moments_μB": {"Y": -0.35, "Zr": -0.78, "Fe1": 2.43, "Fe2": 2.68, "Fe3": 2.55}, "spin_polarisation_at_fermi_level_percent": -34, "list_of_orders": [{"order": "parallel spins on Fe1, Fe2 and Fe3 with Zr opposed", "energy_meV_per_magnetic_atom": 0}, {"order": "spins opposed in none of the Fe1–Fe3 pairs at 2.47 Å, none of the Fe2–Fe3 pairs at 2.47 Å and all at 2.50 Å", "energy_meV_per_magnetic_atom": 122}, {"order": "spins opposed in none of the Fe1–Fe3 pairs at 2.47 Å, all of the Fe2–Fe3 pairs at 2.47 Å and none at 2.50 Å", "energy_meV_per_magnetic_atom": 131}, {"order": "spins opposed in all of the Fe1–Fe3 pairs at 2.47 Å, all of the Fe2–Fe3 pairs at 2.47 Å and all at 2.50 Å", "energy_meV_per_magnetic_atom": 371}]}, "ground_state": {"method": "r²SCAN", "program": "dft", "energy_above_hull_meV_per_atom": 0}, "notes_on_the_results": {"notes": ["By their coarse meshes of k-points, the list's energies can be several meV off.", "The polarisation is averaged over about 0.1 eV, and is negative since it favours the minority spin.", "This is the lowest state found from 15 collinear starts. The list's distances and energies, per Fe, are from rougher runs with fewer k-points, on the structure relaxed from parallel spins. With the two compared states relaxed and with the full k-points, the best other state whose large spins aren't parallel lies 116 meV per Fe higher. The list leaves out further states, from +176 up."]}}